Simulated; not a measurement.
{"formula": "Ba2Mg2GeSi", "space_group": "P4mm", "property": "relaxed structure and formation energy", "method": {"name": "r²SCAN", "program": "dft", "known_error": "On alloys and other crystals with few anions or none in our tests, it missed measured formation enthalpies by 0.05 eV per atom and volumes by 1.5% on average. Its competing phases and elements may have used one too. Put on one zero, their energies agreed within 0.13 meV per atom in nine of ten, but about one magnetic run in fifty ended in another state."}, "notes": ["A learned potential took the relaxation's first steps, and DFT finished it. No distortion of lower symmetry was looked for, except any that an order of spins or orbitals brings, so the crystal may be unstable against one.", "The hull is built from a list of measured and predicted phases of these elements, in the same method. Most of those were relaxed by a learned potential and then loosely by DFT, which in a few left the potential's cell as it was.", "The states at the Fermi level are averaged over about 0.1 eV.", "A label such as Ba1 counts that element's sites, in the structure's order.", "Our list of phases has no other structure of this formula, so none was compared."], "values": {"formation_energy_eV_per_atom": -0.56, "energy_above_hull_meV_per_atom": 0, "cohesive_energy_eV_per_atom": 3.23, "band_gap_eV": 0.0, "states_at_fermi_level_per_eV_per_atom": 0.08, "unenhanced_sommerfeld_coefficient_mJ_per_K2_per_mol_of_atoms": 0.19, "density_g_per_cm3": 4.11, "volume_Å3_per_atom": 28.55, "magnetic_order": "none", "dimensions_of_bonding": 3, "is_polar": true, "nearest_neighbours_Å": {"Mg–Si": 2.82, "Mg–Ge": 2.84, "Ba–Ge": 3.46, "Ba–Si": 3.47}, "neighbours": {"Ba1": "4 Si at 3.47 Å, 4 Mg at 3.53 Å, 1 Ge at 3.60 Å and 4 Ba at 4.17 Å [1 more Ge at 4.28 Å]", "Ba2": "4 Ge at 3.46 Å, 4 Mg at 3.55 Å, 1 Si at 3.63 Å and 4 Ba at 4.17 Å [1 more Si at 4.26 Å]", "Mg": "2 Si at 2.82 Å, 2 Ge at 2.84 Å, 4 Mg at 3.30 Å and 4 Ba (2 at 3.53 and 2 at 3.55 Å)", "Ge": "4 Mg at 2.84 Å and 5 Ba (4 at 3.46 and 1 at 3.60 Å) [1 more Ba at 4.28 Å]", "Si": "4 Mg at 2.82 Å and 5 Ba (4 at 3.47 and 1 at 3.63 Å) [1 more Ba at 4.26 Å]"}, "lowest_mixture_of_other_formulas": [{"formula": "BaMgGe", "space_group": "P4/nmm", "share_of_atoms": 0.5, "formation_energy_eV_per_atom": -0.643, "structure_is_from": "the Materials Project"}, {"formula": "BaMgSi", "space_group": "P4/nmm", "share_of_atoms": 0.5, "formation_energy_eV_per_atom": -0.477, "structure_is_from": "the Materials Project"}], "energy_above_that_mixture_meV_per_atom": 0}, "structure": {"cell": {"a": 4.662, "c": 7.882}, "sites": [["Ba", "1a", 0, 0, 0], ["Ba", "1b", 0.5, 0.5, 0.3241], ["Mg", "2c", 0.5, 0, 0.6631], ["Ge", "1a", 0, 0, 0.4568], ["Si", "1b", 0.5, 0.5, 0.8641]], "relaxed_in": "r²SCAN", "before_relaxation": {"source": "a calculated one from the Open Quantum Materials Database", "space_group": "P4mm", "cell": {"a": 4.674, "c": 7.925}, "sites": [["Ba", "1a", 0, 0, 0], ["Ba", "1b", 0.5, 0.5, 0.3236], ["Mg", "2c", 0.5, 0, 0.6631], ["Ge", "1a", 0, 0, 0.4559], ["Si", "1b", 0.5, 0.5, 0.867]]}}, "notes_on_the_results": {"notes": ["The formation energy is relative to bcc Ba, hcp Mg, diamond Ge and diamond Si.", "The relaxed crystal is itself among the listed phases, one from OQMD.", "No moments survive from a start with parallel spins.", "It has no gap, as the valence and conduction bands overlap, by at least 0.43 eV."]}, "run_times": {"relaxation_and_ground_state": ["The learned potential PET-MAD, first guess at the structure, which DFT may not use (6 atoms): 13 s on 4 vCPUs (AMD EPYC).", "r²SCAN single point, 4 runs (6 atoms): from 13 s (192 k-points, light settings) to 30 s (512 k-points) on 4 vCPUs (AMD EPYC), summing to 84 s.", "r²SCAN relaxation (6 atoms, 216 k-points, 4 steps): 28 s on 4 vCPUs (AMD EPYC).", "r²SCAN single point with band energies, 3 runs (6 atoms, 294 k-points): from 12 s (bands at 7 k-points) to 38 s (bands at 144 k-points) on 4 vCPUs (AMD EPYC), summing to 76 s.", "r²SCAN single point with band energies (6 atoms, 294 k-points, bands at 404 k-points): 11 s on 16 vCPUs (AMD EPYC).", "Together these used 16 vCPU-minutes."]}}